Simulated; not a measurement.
{"material": "I4/mmm In(101) on P2₁/c Bi₂O₃(010)", "family": "metals on semiconductors and insulators", "design": {"substrate": "Bi2O3", "film": "In", "fit": 1}, "method": "One abrupt interface between two stoichiometric slabs in vacuum, at 0 K, with the film strained to the substrate. Indices are on the axes of each space group's standard setting. Each crystal was relaxed beforehand in r²SCAN+rVV10 in VASP. The learned potential PET-MAD ranked its faces and endings, and with D3 chose the arrangement, and but for magnetic metals and some other magnets set the film's thinning and inner displacements and each slab's far face, which DFT holds as they are. r²SCAN+rVV10 in our DFT code (PAW, 480 eV, dipole correction) relaxed up to 6 Å on each side of the interface, and the same atoms of each slab alone, for up to three pairs of endings. The values are those of the pair with the highest work of separation less the cost of its two cuts, which is the potential's less what the bare slabs gain in DFT. Band edges are those of the unstrained bulk crystals in HSE06, plus any spin–orbit shift, lined up by the atoms' potentials in each slab's middle, and followed to the interface along any field there. The spin–orbit shifts of Bi₂O₃ are HSE06's own, on that build. They're how far the whole zone's edges move, against the mean potential, when the coupling is turned on.", "check_against_measurements": {"summary": "The barriers were compared with published measurements on 249 pairs, whatever face was measured and with a pair's two barriers related by its measured gap, and were 0.45 eV off for electrons and 0.53 for holes (root mean square), with the largest misses on wide gaps. Their differences between two substrates under one metal beat predicting none, though for electrons only narrowly without the gaps of over 5 eV, but those between two metals on one substrate didn't: they were 0.44 eV off against 0.38, though 70% of those measured at 0.2 eV or more had the right sign. The works were compared with those of 62 pairs, mostly from liquid drops on ceramics or glass and then raised by 28% (the median by which the solid metals' calculated surface energies exceed their liquids' measured surface tensions), and were 0.76 J/m² too high on average, most of all on nitrides, SiC and diamond, and their differences were worse than predicting none (1.04 against 0.54 J/m²). The dipole is unchecked. Where two metals' barriers were calculated to differ by 0.65 eV or more, the measured difference was typically a third of that, so a ranking of metals is the calculation's, and may not hold in real contacts. The 25 electron barriers that were calculated at 0.6 eV or less, with 1.5 eV or more for holes, were 0.5 eV too low on average. About a fifth of the library was added after this comparison: most of its magnets, ordered alloys and semimetals, every crystal of over 24 atoms, and those with Pr, Nd or a noble gas. Eleven electron barriers with those metals, seven of them Cr's, were then 0.77 eV off, or 0.43 without Cr on BN, which was 2.2 eV too low. Three more were stopped unfinished.", "properties": {"electron barrier": {"bar": "missed, with an error in a change of substrate of 0.63 eV, against a bar of 0.40 and 1.31 for predicting no change", "least_change_taken_as_resolved": "0.65 eV"}, "hole barrier": {"bar": "missed, with an error in a change of substrate of 0.80 eV, against a bar of 0.40 and 1.71 for predicting no change", "least_change_taken_as_resolved": "0.8 eV"}}, "failed": {"a barrier's change between two metals on one substrate": "an error of 0.44 eV, against a bar of 0.40 and 0.38 for predicting no change", "work of separation": "an error in a change of 1.04 J/m², against a bar of 0.45 and 0.54 for predicting no change"}}, "known_limit": "Against measurements of liquid metals on crystals with a gap, this method's works of separation did worse than predicting no change. They are those of ideal, clean faces, and can be many times the measured ones, above all on diamond, SiC and nitrides.", "warnings": ["Nothing tests how far the two crystals would react in time, or whether this interface could be grown. Other faces, endings or oxygen contents can give very different values."], "caution": "Some of these results are doubtful; see the notes after them.", "substrate": {"formula": "Bi2O3", "space_group": "P2_1/c", "lattice_lengths_A": [5.869, 8.058, 7.445], "face": "(010)", "cells_in_the_ending": 1, "outer_planes_before_relaxing": "BiO, BiO₂ at 1.3 Å, BiO₂ at 2.0 Å", "on_the_relaxed_bare_face": "each element's outermost atom lies at a depth of 0.0 Å for O and 0.1 Å for Bi", "hse06_gap_eV": 2.94, "r2scan_rvv10_gap_without_spin_orbit_coupling_eV": 2.6, "spin_orbit_coupling_included": true, "bare_ionisation_energy_eV": 5.73, "bare_electron_affinity_eV": 2.79}, "film": {"formula": "In", "space_group": "I4/mmm", "lattice_lengths_A": null, "face": "(101)", "cells_in_the_ending": 1, "outer_planes_before_relaxing": "In, In at 2.7 Å", "note": "The lattice lengths are the unstrained crystal's, and the bare levels the strained film's.", "bare_work_function_eV": 3.88}, "fit": null, "values": {"electron_barrier_eV": 0.43, "hole_barrier_eV": 2.51, "work_of_separation_J_per_m2": 0.58, "shortest_distance_across_A": 2.16, "interface_dipole_eV": 0.66}, "standard_errors": {}, "definitions": {"electron_barrier_eV": "The substrate's conduction edge less the Fermi level.", "hole_barrier_eV": "The Fermi level less the substrate's valence edge.", "work_of_separation_J_per_m2": "The energy to part the interface into two relaxed slabs, with the film still strained.", "shortest_distance_across_A": "The shortest distance between an atom of the substrate and one of the film.", "interface_dipole_eV": "How far joining raises the film's levels against the substrate's, from where a common vacuum level puts them."}, "search": ["the learned potential PET-MAD, with D3's dispersion, relaxed 32 placings, and has a work of separation of 0.61 J/m² for this one", "Bi₂O₃ ends, before relaxing and in one cell of its face, in BiO, BiO₂ at 1.3 Å, BiO₂ at 2.0 Å"], "other_endings": [], "bonding": "shortest distance across 2.16 Å (In–O, the film's atom first); contacts within 1.17 times their covalent radii and 0.7 Å of both atoms' shortest: In–O 2.5 per nm² at 2.16–2.17 Å", "structure": {"cell_A": [[5.869, 0.0, 0.0], [-0.127, 13.738, 0.0], [0.0, 0.0, 46.08]], "symbols": "O Bi O Bi O O Bi O Bi O O Bi O Bi O O Bi O Bi O O Bi O Bi O O Bi O Bi O O Bi O Bi O O Bi O Bi O O Bi O Bi O O Bi O Bi O O Bi O Bi O O Bi O Bi O O Bi O Bi O O Bi O Bi O O Bi O Bi O O Bi O Bi O O Bi O Bi O O Bi O Bi O O Bi O Bi O O Bi O Bi O In In In In In In In In In In In In In In In In In In In In In In In In In In In In In In In In In In In In In In In In", "substrate_atoms": 100, "positions_from_the_learned_potential_A": [[0.53, 4.81, 6.99], [2.36, 5.8, 7.06], [3.38, 4.24, 8.05], [3.43, 1.82, 8.19], [1.5, 0.03, 8.33], [1.58, 6.76, 8.8], [5.34, 4.85, 8.82], [5.31, 2.51, 8.94], [0.52, 0.86, 10.0], [2.51, 2.02, 10.06], [3.86, 5.47, 11.01], [1.96, 4.39, 11.11], [0.96, 6.01, 12.21], [3.81, 1.53, 12.22], [0.05, 3.36, 12.34], [2.82, 3.51, 12.85], [4.93, 5.33, 12.96], [1.91, 0.86, 12.98], [0.92, 2.51, 14.1], [4.84, 1.42, 14.21], [0.41, 4.86, 15.0], [2.35, 5.94, 15.12], [3.35, 4.29, 16.24], [3.49, 1.9, 16.25], [1.38, 0.08, 16.37], [1.49, 6.79, 16.88], [5.25, 4.97, 16.99], [5.39, 2.58, 17.01], [0.52, 0.93, 18.13], [2.47, 2.01, 18.24], [3.9, 5.45, 19.03], [1.96, 4.36, 19.14], [0.96, 6.01, 20.27], [3.81, 1.53, 20.28], [0.05, 3.36, 20.39], [2.82, 3.51, 20.91], [4.92, 5.34, 20.99], [1.91, 0.85, 21.06], [0.92, 2.49, 22.13], [4.85, 1.43, 22.28], [0.44, 4.85, 23.2], [2.39, 5.97, 23.22], [3.45, 4.32, 24.28], [3.44, 1.99, 24.31], [1.36, 0.08, 24.44], [1.47, 6.85, 24.94], [5.32, 5.01, 25.07], [5.36, 2.61, 25.13], [0.42, 0.98, 26.15], [2.36, 2.07, 26.22], [3.4, 11.68, 6.99], [5.23, 12.67, 7.06], [0.39, 11.11, 8.05], [0.43, 8.69, 8.19], [4.37, 6.9, 8.33], [4.45, 13.62, 8.8], [2.34, 11.72, 8.82], [2.31, 9.38, 8.94], [3.39, 7.73, 10.0], [5.38, 8.89, 10.06], [0.86, 12.34, 11.01], [4.83, 11.26, 11.11], [3.83, 12.88, 12.21], [0.82, 8.4, 12.22], [2.92, 10.22, 12.34], [5.69, 10.38, 12.85], [1.93, 12.2, 12.96], [4.78, 7.73, 12.98], [3.79, 9.38, 14.1], [1.84, 8.29, 14.21], [3.28, 11.73, 15.0], [5.22, 12.81, 15.12], [0.35, 11.16, 16.24], [0.49, 8.77, 16.25], [4.26, 6.95, 16.37], [4.36, 13.66, 16.88], [2.25, 11.84, 16.99], [2.4, 9.44, 17.01], [3.39, 7.8, 18.13], [5.34, 8.88, 18.24], [0.9, 12.32, 19.03], [4.83, 11.23, 19.14], [3.83, 12.88, 20.27], [0.82, 8.4, 20.28], [2.92, 10.22, 20.39], [5.69, 10.38, 20.91], [1.92, 12.21, 20.99], [4.78, 7.72, 21.05], [3.79, 9.37, 22.13], [1.85, 8.3, 22.28], [3.3, 11.71, 23.21], [5.25, 12.84, 23.22], [0.44, 11.19, 24.29], [0.45, 8.86, 24.32], [4.23, 6.95, 24.44], [4.33, 13.72, 24.94], [2.32, 11.88, 25.07], [2.37, 9.48, 25.13], [3.3, 7.85, 26.15], [5.25, 8.93, 26.24], [4.97, 10.35, 39.09], [0.04, 12.07, 36.46], [1.02, 10.38, 33.94], [4.98, 10.42, 31.43], [3.04, 10.13, 29.01], [5.06, 0.05, 39.09], [0.14, 1.77, 36.46], [1.12, 0.08, 33.94], [5.02, 0.16, 31.39], [3.19, 13.3, 28.88], [2.02, 12.07, 39.09], [3.09, 0.05, 36.46], [3.94, 12.1, 33.94], [1.96, 12.02, 31.47], [0.22, 12.28, 28.78], [5.03, 3.48, 39.09], [0.11, 5.21, 36.46], [1.09, 3.51, 33.94], [4.56, 3.54, 31.47], [3.09, 2.46, 28.19], [2.11, 1.76, 39.09], [3.06, 3.49, 36.46], [4.04, 1.8, 33.94], [1.92, 1.67, 31.17], [0.16, 3.3, 28.9], [5.0, 6.92, 39.09], [0.08, 8.64, 36.46], [1.06, 6.95, 33.94], [4.59, 7.07, 31.37], [3.36, 5.44, 28.77], [2.08, 5.2, 39.09], [3.03, 6.92, 36.46], [4.01, 5.23, 33.94], [1.71, 5.09, 31.44], [0.45, 6.43, 28.89], [2.05, 8.63, 39.09], [3.0, 10.36, 36.46], [3.97, 8.67, 33.94], [1.75, 8.47, 31.31], [0.1, 9.31, 28.23]], "relaxed_positions_A": [[0.53, 4.81, 6.99], [2.36, 5.8, 7.06], [3.38, 4.24, 8.05], [3.43, 1.82, 8.19], [1.5, 0.03, 8.33], [1.58, 6.76, 8.8], [5.34, 4.85, 8.82], [5.31, 2.51, 8.94], [0.52, 0.86, 10.0], [2.51, 2.02, 10.06], [3.86, 5.47, 11.01], [1.96, 4.39, 11.11], [0.96, 6.01, 12.21], [3.81, 1.53, 12.22], [0.05, 3.36, 12.34], [2.82, 3.51, 12.85], [4.93, 5.33, 12.96], [1.91, 0.86, 12.98], [0.92, 2.51, 14.1], [4.84, 1.42, 14.21], [0.41, 4.86, 15.0], [2.35, 5.94, 15.12], [3.35, 4.29, 16.24], [3.49, 1.9, 16.25], [1.38, 0.08, 16.37], [1.49, 6.79, 16.88], [5.25, 4.97, 16.99], [5.39, 2.58, 17.01], [0.52, 0.93, 18.13], [2.47, 2.01, 18.24], [3.9, 5.45, 19.03], [1.96, 4.36, 19.14], [0.96, 6.01, 20.27], [3.81, 1.53, 20.28], [0.05, 3.36, 20.39], [2.82, 3.51, 20.91], [4.92, 5.33, 21.0], [1.91, 0.86, 21.03], [0.9, 2.48, 22.15], [4.85, 1.42, 22.24], [0.4, 4.84, 23.18], [2.37, 5.96, 23.22], [3.41, 4.32, 24.3], [3.43, 1.97, 24.29], [1.32, 0.06, 24.41], [1.43, 6.84, 24.91], [5.3, 5.0, 25.07], [5.36, 2.59, 25.05], [0.4, 0.98, 26.16], [2.36, 2.02, 26.18], [3.4, 11.68, 6.99], [5.23, 12.67, 7.06], [0.39, 11.11, 8.05], [0.43, 8.69, 8.19], [4.37, 6.9, 8.33], [4.45, 13.62, 8.8], [2.34, 11.72, 8.82], [2.31, 9.38, 8.94], [3.39, 7.73, 10.0], [5.38, 8.89, 10.06], [0.86, 12.34, 11.01], [4.83, 11.26, 11.11], [3.83, 12.88, 12.21], [0.82, 8.4, 12.22], [2.92, 10.22, 12.34], [5.69, 10.38, 12.85], [1.93, 12.2, 12.96], [4.78, 7.73, 12.98], [3.79, 9.38, 14.1], [1.84, 8.29, 14.21], [3.28, 11.73, 15.0], [5.22, 12.81, 15.12], [0.35, 11.16, 16.24], [0.49, 8.77, 16.25], [4.26, 6.95, 16.37], [4.36, 13.66, 16.88], [2.25, 11.84, 16.99], [2.4, 9.44, 17.01], [3.39, 7.8, 18.13], [5.34, 8.88, 18.24], [0.9, 12.32, 19.03], [4.83, 11.23, 19.14], [3.83, 12.88, 20.27], [0.82, 8.4, 20.28], [2.92, 10.22, 20.39], [5.69, 10.38, 20.91], [1.92, 12.2, 21.0], [4.78, 7.73, 21.03], [3.77, 9.35, 22.15], [1.86, 8.29, 22.24], [3.26, 11.71, 23.18], [5.24, 12.82, 23.22], [0.41, 11.19, 24.3], [0.43, 8.84, 24.3], [4.2, 6.93, 24.43], [4.3, 13.71, 24.9], [2.3, 11.87, 25.07], [2.36, 9.47, 25.06], [3.28, 7.87, 26.16], [5.25, 8.89, 26.2], [4.98, 10.32, 39.02], [0.06, 12.05, 36.39], [1.04, 10.35, 33.87], [5.02, 10.38, 31.39], [3.04, 10.13, 28.94], [5.08, 0.02, 39.02], [0.15, 1.74, 36.39], [1.13, 0.05, 33.87], [5.06, 0.09, 31.33], [3.2, 13.24, 28.78], [2.03, 12.04, 39.02], [3.1, 0.02, 36.39], [3.95, 12.07, 33.87], [1.98, 12.03, 31.42], [0.23, 12.21, 28.72], [5.04, 3.45, 39.02], [0.12, 5.18, 36.39], [1.1, 3.49, 33.87], [4.77, 3.48, 31.45], [3.11, 2.39, 28.17], [2.13, 1.73, 39.02], [3.07, 3.46, 36.39], [4.05, 1.77, 33.87], [1.92, 1.73, 31.19], [0.18, 3.27, 28.79], [5.01, 6.89, 39.02], [0.09, 8.61, 36.39], [1.07, 6.92, 33.87], [4.74, 7.05, 31.3], [3.34, 5.34, 28.68], [2.09, 5.17, 39.02], [3.04, 6.89, 36.39], [4.02, 5.2, 33.87], [1.94, 5.17, 31.41], [0.43, 6.33, 28.76], [2.06, 8.6, 39.02], [3.01, 10.33, 36.39], [3.99, 8.64, 33.87], [1.92, 8.52, 31.33], [0.09, 9.24, 28.22]], "largest_force_eV_per_A": 0.057}, "notes_on_the_results": {"warnings": ["The joined cell has rearranged, moving an atom of In in In by 1.7 Å, and another search could end elsewhere.", "The calculated cell of In differs in shape from its measured one by over 5%, so the fit and the strains may not be the real crystal's.", "The comparison with measurements had no search of the whole zone, and took every spin–orbit shift from r²SCAN, so it doesn't test how the edges of Bi₂O₃ are found here."], "why_null": "Values of lattice_lengths_A and fit that aren't known to be sound are left out."}, "run_times": ["structure search with the learned potential PET-MAD and D3 (140 atoms): 526 s on 16 vCPUs (AMD EPYC).", "r²SCAN+rVV10 potentials and edges of a bulk crystal in our DFT code (20 atoms): 8 s on 16 vCPUs (AMD EPYC).", "HSE06 band edges of a bulk crystal in our DFT code (20 atoms): 19 s on 60 vCPUs (Intel Xeon).", "r²SCAN+rVV10 relaxation of a slab in our DFT code, 3 runs (40 to 140 atoms): 39 to 814 s each on 16 vCPUs (Intel Xeon).", "r²SCAN+rVV10 single point of a slab in our DFT code, 3 runs (40 to 140 atoms): 39 to 341 s each on 16 vCPUs (Intel Xeon).", "HSE06 band edges of Bi₂O₃, at listed points and over the zone, in our DFT code (20 atoms): 18 s on 16 vCPUs (AMD EPYC).", "HSE06 band edges of Bi₂O₃ over the zone, without and with spin–orbit coupling, each started from r²SCAN, in our DFT code (20 atoms): 169 s on 16 vCPUs (Intel Xeon)."]}